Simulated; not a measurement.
{"formula": "WO3", "space_group": "P-1", "property": "surface energy and band edges", "of": {"face": "(0 0 1)", "termination": "O, with WO2 at 1.75 Å beneath it as cut"}, "method": {"name": "r²SCAN on a slab, with HSE06 for the band edges that are marked so", "program": "dft", "known_error": "In our tests on ten faces, ionisation energies were on average 0.4 eV off in HSE06 and 0.8 in r²SCAN, and up to 1.1 and 1.7 too low (MgO), and seven faces' affinities 0.3 and 0.4 eV off on average, and up to 0.9 and 1.2; the surface energy is untested."}, "notes": ["The band edges are the crystal's own, and leave out the face's states in the gap.", "The cut isn't flat, but goes round some atoms.", "The cut breaks 7.2 W–O (2.16 to 2.17 Å) bonds per nm², for the two new faces together.", "The slab is bare and stoichiometric. A learned potential (PET-OMat) chose its cut and starting positions, from which r²SCAN relaxed it, with its middle held. A reconstruction may have been missed.", "The values leave out spin–orbit coupling.", "The remaining notes are on the crystal's structure and ground state.", "The gap in r²SCAN is typically 20 to 30% too narrow, by our tests."], "caution": "Some of these results are doubtful; see the notes after them.", "values": {"surface_energy_J_per_m2": null, "ionisation_energy_eV": 8.27, "electron_affinity_eV": 6.17, "ionisation_energy_hse06_eV": 9.02, "electron_affinity_hse06_eV": 6.03, "gap_at_face_eV": 1.39, "filled_surface_states_above_valence_top_eV": 0.18, "empty_surface_states_below_conduction_bottom_eV": 0.54, "tensile_surface_stress_averaged_over_directions_N_per_m": 1.3, "outer_atoms_move_out_from_slab_middle_A": {"O": 0.18}}, "measured": ["Measured on WO3 (P21/c): electron affinity 6.4 eV."], "structure": {"cell": {"a": 7.361, "b": 7.525, "c": 7.734, "alpha": 89.02, "beta": 89.31, "gamma": 89.33}, "sites": [["W", "2i", 0.2429, 0.022, 0.284], ["W", "2i", 0.2488, 0.5244, 0.2167], ["W", "2i", 0.2514, 0.5292, 0.7192], ["W", "2i", 0.257, 0.0267, 0.7815], ["O", "2i", -0.0001, 0.9667, 0.2828], ["O", "2i", 0.0019, 0.4663, 0.7805], ["O", "2i", 0.2178, 0.5351, 0.4947], ["O", "2i", 0.2154, 0.0342, 1.0052], ["O", "2i", 0.2169, 0.2586, 0.276], ["O", "2i", 0.214, 0.7588, 0.7693], ["O", "2i", 0.2855, 0.7589, 0.2246], ["O", "2i", 0.2835, 0.2585, 0.731], ["O", "2i", 0.2823, 0.488, 0.9947], ["O", "2i", 0.2843, 0.9871, 0.5054], ["O", "2i", 0.4979, 0.4655, 0.282], ["O", "2i", 0.4996, 0.0331, 0.2153]], "relaxed_in": "r²SCAN", "starting_structure": "a measured one from the Crystallography Open Database", "slab": {"atoms": 96, "thickness_A": 23.2, "surface_cell": {"a": 7.36, "b": 7.53, "gamma": 89.3}}}, "ground_state": {"method": "r²SCAN", "program": "dft", "energy_above_hull_meV_per_atom": 0, "magnetic_order": "none"}, "notes_on_the_results": {"notes": ["Relaxed in a learned potential, the crystal would itself distort in this face's cell. That may have lowered the surface energy by up to 0.06 J/m², so it isn't given as a value. The slab's free planes may have distorted too, so its other values are less sure.", "The surface stress isn't converged with thickness: a thinner slab gives 0.9 N/m."]}, "run_times": {"this_property": ["The learned potential PET-OMat, first guess at the structure, which DFT may not use (32 atoms): 20 s on 4 vCPUs (AMD EPYC).", "The learned potential PET-OMat, screening and relaxations of candidate slabs, 3 runs (at most 128 atoms): from 4.5 min (1 face) to 26 min (12 faces) on 16 vCPUs, summing to 36 min.", "r²SCAN relaxation in a fixed cell, 5 runs (9 k-points, cell with vacuum): from 39 s (64 atoms, 12 steps) to 2.0 min (96 atoms, 8 steps) on 16 vCPUs, summing to 6.4 min.", "r²SCAN relaxation in a fixed cell (64 atoms, 9 k-points, cell with vacuum, 9 steps): 4 s on one H100 GPU.", "r²SCAN single point, 2 runs: 21 s (32 atoms, 36 k-points) and 43 s (64 atoms, 9 k-points, cell with vacuum) on 4 vCPUs.", "r²SCAN single point, 11 runs: from 9 s (32 atoms, 36 k-points) to 82 s (96 atoms, 9 k-points, cell with vacuum) on 16 vCPUs (AMD EPYC), summing to 5.0 min.", "r²SCAN single point with band energies, 4 runs: from 7 s (32 atoms, 3×3×3 k-mesh, bands at 1 k-point) to 2.0 min (96 atoms, 9 k-points, bands at 20 k-points, cell with vacuum) on 16 vCPUs (AMD EPYC), summing to 4.3 min.", "r²SCAN single point with band energies (32 atoms, 16 k-points, bands at 1 k-point): 20 s on 4 vCPUs (AMD EPYC).", "HSE06 single point (32 atoms, 3×3×3 k-mesh): 31 s on 32 vCPUs (AMD EPYC).", "HSE06 single point, 3 runs (64 atoms, 4 k-points, cell with vacuum): 24 to 61 min each on 16 vCPUs (AMD EPYC), summing to 2.4 h.", "Together these used 53 vCPU-hours and 4 s of an H100.", "These runs were for 3 cuts of its faces together."]}}